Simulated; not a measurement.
{"formula": "TiPt3Zn2", "space_group": "P4/mmm", "property": "relaxed structure and formation energy", "method": {"name": "r²SCAN", "program": "our DFT code", "known_error": "On alloys and other crystals with few anions or none in our tests, it missed measured formation enthalpies by 0.05 eV per atom and volumes by 1.5% on average. Its competing phases and elements may have used any of our builds. Put on one zero, their energies agreed within 0.13 meV per atom in nine of ten, but about one magnetic run in fifty ended in another state."}, "notes": ["A learned potential took the relaxation's first steps, and DFT finished it. No distortion of lower symmetry was looked for, except any that an order of spins or orbitals brings, so the crystal may be unstable against one.", "The values with spin–orbit coupling rest on a further run, with no atom moved and the spins started along c. All the others leave it out. In our tests on six compounds, our DFT code and VASP differed by 0.01 eV per atom on average in the coupling's effect on the formation energy.", "The hull is built from a list of measured and predicted phases of these elements, in the same method. Most of those were relaxed by a learned potential and then loosely by DFT, which in a few left the potential's cell as it was.", "In our tests the cohesive energies of 22 transition metals missed by 0.4 eV per atom on average, and a compound carries its elements' errors in proportion.", "The states at the Fermi level are averaged over about 0.1 eV.", "A label such as Pt1 counts that element's sites, in the structure's order.", "The formation energy is relative to ω-Ti (lower in r²SCAN than its usual form), fcc Pt and hcp Zn.", "Our list of phases has no other structure of this formula, so none was compared.", "r²SCAN can give a metal moments that are too large, or that the real one lacks, and can choose the wrong order."], "caution": "Some of these results are doubtful; see the notes after them.", "values": {"formation_energy_eV_per_atom": -0.777, "energy_above_hull_meV_per_atom": 38, "cohesive_energy_eV_per_atom": 4.89, "band_gap_eV": 0.0, "states_at_fermi_level_per_eV_per_atom": 0.36, "unenhanced_sommerfeld_coefficient_mJ_per_K2_per_mol_of_atoms": 0.84, "density_g_per_cm3": 14.51, "volume_Å3_per_atom": 14.57, "magnetic_order": "antiferromagnetic", "kind_of_order_is_decided_in_this_method": false, "net_moment_μB_per_formula_unit": 0.0, "formation_energy_with_spin_orbit_eV_per_atom": -0.752, "band_gap_with_spin_orbit_eV": 0.0, "states_at_fermi_level_with_spin_orbit_per_eV_per_atom": 0.34, "dimensions_of_bonding": 3, "is_polar": false, "nearest_neighbours_Å": {"Pt–Zn": 2.65, "Ti–Pt": 2.74}, "neighbours": {"Ti": "8 Pt at 2.74 Å and 4 Ti at 2.86 Å [cuboctahedron]", "Pt1": "8 Zn at 2.65 Å and 4 Pt at 2.86 Å [cuboctahedron]", "Pt2": "4 Zn at 2.69 Å, 4 Ti at 2.74 Å and 4 Pt at 2.86 Å [cuboctahedron]", "Zn": "8 Pt (4 at 2.65 and 4 at 2.69 Å) and 4 Zn at 2.86 Å [cuboctahedron]"}, "shortest_distances_of_other_pairs_Å": {"Ti–Zn": 3.63}, "lowest_mixture_of_other_formulas": [{"formula": "TiPt2Zn", "space_group": "I4/mmm", "share_of_atoms": 0.667, "formation_energy_eV_per_atom": -0.906, "structure_is_from": "our own calculations"}, {"formula": "PtZn", "space_group": "P4/mmm", "share_of_atoms": 0.333, "formation_energy_eV_per_atom": -0.632, "structure_is_from": "the Materials Project"}], "energy_above_that_mixture_meV_per_atom": 38}, "structure": {"cell": {"a": 2.861, "c": 10.678}, "sites": [["Ti", "1a", 0, 0, 0], ["Pt", "1d", 0.5, 0.5, 0.5], ["Pt", "2h", 0.5, 0.5, 0.1733], ["Zn", "2g", 0, 0, 0.3398]], "relaxed_in": "r²SCAN", "before_relaxation": {"source": "a calculated one from the Alexandria database", "space_group": "P4/mmm", "cell": {"a": 2.888, "c": 10.762}, "sites": [["Ti", "1a", 0, 0, 0], ["Pt", "1d", 0.5, 0.5, 0.5], ["Pt", "2h", 0.5, 0.5, 0.1709], ["Zn", "2g", 0, 0, 0.339]]}}, "notes_on_the_results": {"notes": ["The magnetic order is undecided, since the lowest states are too close to rank with confidence."]}, "run_times": {"relaxation_and_ground_state": ["The learned potential PET-MAD, first guess at the structure, which DFT may not use (6 atoms): 14 s on 4 vCPUs (AMD EPYC).", "Our DFT code, r²SCAN single point, 8 runs: from 7 s (6 atoms, 484 k-points, light settings) to 30 s (6 atoms, 1,152 k-points, spin-polarised) on 4 vCPUs, summing to 2.2 min.", "Our DFT code, r²SCAN single point, 8 runs (spin-polarised): from 10 s (12 atoms, 256 k-points, light settings) to 51 s (24 atoms, 288 k-points) on 16 vCPUs (AMD EPYC), summing to 3.1 min.", "Our DFT code, r²SCAN relaxation, 2 runs (spin-polarised, 5 steps): 10 s (6 atoms, 486 k-points) and 49 s (24 atoms, 112 k-points) on 16 vCPUs (AMD EPYC).", "Our DFT code, r²SCAN single point, 2 runs (12 atoms, 256 k-points, spin-polarised, light settings): 57 to 58 s each on 4 vCPUs (AMD EPYC).", "Our DFT code, r²SCAN single point with band energies (12 atoms, 576 k-points, bands at 147 k-points, spin-polarised): 26 s on 16 vCPUs (AMD EPYC).", "Our DFT code, r²SCAN single point with density of states (12 atoms, 98 k-points, 784-point k-mesh for the density of states, spin-polarised): 15 s on 16 vCPUs (AMD EPYC).", "Our DFT code, r²SCAN+SOC single point with density of states (12 atoms, 98 k-points, 784-point k-mesh for the density of states): 37 s on 16 vCPUs (AMD EPYC).", "Together these used 1.7 vCPU-hours."]}}